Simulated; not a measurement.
{"formula": "Sr2SiO3Cl2", "space_group": "I4/m", "property": "electric field gradients and quadrupole couplings", "method": {"name": "r²SCAN", "program": "dft", "known_error": "In our tests on 74 crystals, 83 quadrupole couplings of various elements lay typically 10% from the measured ones, and within 25% four times in five, though small ones can be far off."}, "notes": ["The gradients are for atoms at rest. Vzz is the tensor's principal value of largest size. A coupling is the size of eQVzz/h, for the isotope's tabulated quadrupole moment Q (Stone, IAEA, INDC(NDS)-0833, 2021). A site's number counts its element's sites in the structure's order.", "The remaining notes are on the crystal's structure and ground state.", "The gap in r²SCAN is typically 20 to 30% too narrow, by our tests."], "values": {"sites": {"Sr": {"Vzz_1e21_V_per_m2": 8.25, "asymmetry": 0.57, "isotope": "87Sr", "quadrupole_coupling_size_MHz": 60.9, "highest_NQR_line_MHz": 9.87}, "Si": {"Vzz_1e21_V_per_m2": -4.77, "asymmetry": 0.44}, "O1": {"Vzz_1e21_V_per_m2": 8.59, "asymmetry": 0.07, "isotope": "17O", "quadrupole_coupling_size_MHz": 5.32, "highest_NQR_line_MHz": 1.59}, "O2": {"Vzz_1e21_V_per_m2": 4.3, "asymmetry": 0.07, "isotope": "17O", "quadrupole_coupling_size_MHz": 2.66, "highest_NQR_line_MHz": 0.798}, "Cl1": {"Vzz_1e21_V_per_m2": -3.17, "asymmetry": 0.0, "Vzz_axis": "along c", "isotope": "35Cl", "quadrupole_coupling_size_MHz": 6.27, "highest_NQR_line_MHz": 3.13}, "Cl2": {"Vzz_1e21_V_per_m2": -4.56, "asymmetry": 0.0, "Vzz_axis": "along c", "isotope": "35Cl", "quadrupole_coupling_size_MHz": 9.01, "highest_NQR_line_MHz": 4.5}, "Cl3": {"Vzz_1e21_V_per_m2": -2.69, "asymmetry": 0.21, "Vzz_axis": "at right angles to c", "isotope": "35Cl", "quadrupole_coupling_size_MHz": 5.31, "highest_NQR_line_MHz": 2.67}}}, "structure": {"cell": {"a": 11.207, "c": 9.528}, "sites": [["Sr", "16i", 0.0823, 0.2512, 0.2304], ["Si", "8h", 0.3179, 0.4044, 0], ["O", "8h", 0.3366, 0.5508, 0], ["O", "16i", 0.1281, 0.7549, 0.3538], ["Cl", "4d", 0, 0.5, 0.25], ["Cl", "4e", 0, 0, 0.2029], ["Cl", "8h", 0.1, 0.7453, 0]], "relaxed_in": "r²SCAN", "starting_structure": "a calculated one from the Materials Project"}, "ground_state": {"method": "r²SCAN", "program": "dft", "energy_above_hull_meV_per_atom": 0, "magnetic_order": "none"}, "notes_on_the_results": {"notes": ["By Löwdin's projections, Cl1's p orbital along the axis of Vzz holds 1.87 electrons, and the two across it 1.80 each on average; Cl2's p orbital along the axis of Vzz holds 1.88 electrons, and the two across it 1.80 each on average; Cl3's p orbital along the axis of Vzz holds 1.86 electrons, and the two across it 1.82 each on average. These counts move charge from anions to cations, so they compare only between sites with like neighbours, and to about 0.03 electron. In our tests an imbalance of under 0.2 electron followed the gradient poorly."]}, "run_times": {"this_property": ["r²SCAN single point with electric field gradients (32 atoms, 4×4×4 k-mesh): 9 s on 16 vCPUs (AMD EPYC).", "r²SCAN single point (32 atoms, 4×4×4 k-mesh): 14 s on 16 vCPUs (AMD EPYC).", "Together these used 6.1 vCPU-minutes."]}}